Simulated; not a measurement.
{"formula": "Zr2S", "space_group": "Pnnm", "property": "electron–phonon coupling and superconductivity", "method": {"name": "Harmonic phonons and their coupling to the electrons by linear response in PBEsol, without spin–orbit coupling, and then the isotropic Eliashberg equations, with an assumed μ* of 0.13, the conventional value (arXiv:cond-mat/9604124), which we take at the phonons' root mean square energy", "program": "dft", "known_error": "In our tests on 33 superconductors, which were without spin–orbit coupling, it missed the measured transition temperatures by a factor of about two on average, and 19 values of λ that are inferred from experiment by a factor of 1.4."}, "notes": ["The mesh of phonons stands for a supercell 12 Å wide. The electrons' smearing of 0.4 eV, with which the phonons were calculated, can hide a weak charge-density wave. For the sums over the Fermi surface, the phonons and their coupling were interpolated onto a much denser mesh.", "A transition temperature of zero means that none was found down to 0.1 K.", "Our own script gets the gap at 0 K, which is Δ and not 2Δ, from the isotropic transition by Mitrović's fit, the coherence length from that gap, and the penetration depth from λ and the plasma energy, as means over directions for a crystal without defects.", "It's in PBEsol since the DFT code's linear response in r²SCAN, as we've set it up, could have outlasted the time that we give a run."], "caution": "Some of these results are doubtful; see the notes after them.", "values": {"electron_phonon_coupling_lambda": 0.39, "lambda_by_the_element_that_moves": {"Zr": 0.31, "S": 0.08}, "three_lowest_branches_share_of_lambda_percent": 9, "most_strongly_coupled_share_of_the_zone_that_gives_half_of_lambda_percent": 48, "superconducting_temperature_K": 0.27, "superconducting_temperature_at_other_mu_star_K": {"0.10": 0.69, "0.16": 0}, "superconducting_temperature_anisotropic_K": 0.3, "superconducting_temperature_by_mcmillans_formula_K": 0.31, "superconducting_temperature_by_allen_and_dynes_formula_K": 0.32, "superconducting_gap_meV": 0.041, "london_penetration_depth_nm": 120, "coherence_length_nm": 750, "sommerfeld_coefficient_with_phonon_enhancement_mJ_per_K2_per_mol_of_formula_units": 5.9, "states_of_both_spins_at_fermi_level_per_eV_per_atom": 0.6, "plasma_energy_eV": 1.9, "root_mean_square_fermi_speed_1e6_m_per_s": 0.2, "coupling_weighted_logarithmic_mean_phonon_energy_meV": 19, "coupling_weighted_root_mean_square_phonon_energy_meV": 22, "lambda_times_mean_square_phonon_energy_meV2": 200, "phonon_energy_below_which_half_of_lambda_lies_meV": 19, "highest_phonon_energy_meV": 43}, "structure": {"cell": {"a": 12.366, "b": 15.341, "c": 3.542}, "sites": [["Zr", "4g", 0.0335, 0.1095, 0], ["Zr", "4g", 0.0863, 0.5817, 0], ["Zr", "4g", 0.2981, 0.7043, 0], ["Zr", "4g", 0.3438, 0.475, 0], ["Zr", "4g", 0.3745, 0.9191, 0], ["Zr", "4g", 0.4247, 0.2511, 0], ["S", "4g", 0.0772, 0.2907, 0], ["S", "4g", 0.1808, 0.8483, 0], ["S", "4g", 0.2531, 0.0792, 0]], "relaxed_in": "r²SCAN", "starting_structure": "a calculated one from the Materials Project"}, "ground_state": {"method": "r²SCAN", "program": "dft", "energy_above_hull_meV_per_atom": 0, "magnetic_order": "none"}, "notes_on_the_results": {"notes": ["The values aren't for the structure given, but for the one to which it relaxes again in PBEsol, where its volume is 3.5% smaller.", "The anisotropic transition temperature is from equations that let the gap vary over the Fermi surface, and follow the density of states away from the Fermi level. At a quarter of that temperature, the middle 90% of the states at the Fermi level have gaps of 0.035 to 0.054 meV, a spread of 42% of their mean. With a transition under 1 K, that spread is unsure, and isn't among the values.", "With an eighth of the points on the mesh for the Fermi surface, λ comes out within 1%, and the transition within 0.1 K. The full mesh's density of states is within 3% of the converged one. The phonons' own mesh wasn't refined. At q = (0, 0.5, 0), q = (0, 0.5, 0.5), q = (0.5, 0, 0), q = (0.5, 0, 0.5), q = (0.5, 0.5, 0) and q = (0.5, 0.5, 0.5) in the reciprocal axes of the cell that is given, where a distortion would double the primitive cell, the phonons are merely interpolated, so an instability there could be missed."]}, "run_times": {"this_property": ["PBEsol single point (36 atoms, 20 k-points): 15 s on 4 vCPUs (AMD EPYC).", "PBEsol single point (36 atoms, 144 k-points): 24 s on 16 vCPUs (AMD EPYC).", "PBEsol relaxation (36 atoms, 72 k-points, 6 steps): 24 s on 16 vCPUs (AMD EPYC).", "PBEsol DFPT electron–phonon coupling with its ground state, Boltzmann resistivity and Eliashberg equations (36 atoms, 108 k-points, 4-point q-mesh, 2,048-point fine k- and q-mesh): 2.1 h on 60 vCPUs (Intel Xeon).", "Together these used 127 vCPU-hours."]}}